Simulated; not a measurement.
{"formula": "MgSe", "space_group": "F-43m", "property": "point defect", "of": {"defect": "interstitial Li"}, "method": {"name": "HSE06 supercell at one k-point, with the atoms held where r²SCAN+rVV10 left them after a search in PBEsol, and corrected for its size", "program": "VASP 6.6.1, with our DFT code for the band gap and the permittivities, and pydefect 0.10.1 for the correction"}, "notes": ["Charges from +1 to −1 were calculated, in a supercell of 54 atoms whose images lie 12.6 Å apart. There, at one mean-value k-point, away from Γ, VASP relaxed eight defect structures with PBEsol, and then, with r²SCAN+rVV10, the best at each charge that the defect held. A relaxation stops, often at its first step in the second functional, once it is predicted to gain under 4 meV more in the first or 8 meV in the second, and that gain is counted. One that runs out of steps may have up to 50 meV left. The size correction (after Kumagai and Oba) uses a static permittivity of 6.6.", "Only its likeliest places were calculated, so a lower one may have been missed. Only the nearest neighbours are listed, so longer bonds may be left out.", "The remaining notes are on the crystal's structure and ground state.", "The gap in r²SCAN+rVV10 is typically 20 to 30% too narrow, by our tests."], "caution": "Some of these results are doubtful; see the notes after them.", "values": {"host_band_gap_eV": 3.67, "stable_charges": [1, 0], "transition_levels": [{"charges": "+1/0", "above_valence_band_eV": 3.6, "below_conduction_band_eV": 0.07, "kind": "shallow donor"}]}, "structure": {"cell": {"a": 5.928}, "sites": [["Mg", "4a", 0, 0, 0], ["Se", "4c", 0.25, 0.25, 0.25]], "relaxed_in": "r²SCAN+rVV10", "starting_structure": "a calculated one from the Open Quantum Materials Database"}, "ground_state": {"method": "r²SCAN+rVV10", "program": "our DFT code", "energy_above_hull_meV_per_atom": 24, "magnetic_order": "none"}, "notes_on_the_results": {"notes": ["VASP then ran HSE06 on two of the defect's structures and on the perfect cell, with the atoms held. Those are the states that were stable in r²SCAN or might become so, and the hybrid hasn't tested any other charge. The valence-band top is the perfect cell's highest level, moved by r²SCAN's step from its k-point to the true top, and the gap of 3.7 eV is HSE06's by our DFT code.", "As the Fermi level rises through the gap, the defect's charge goes from +1 to 0. (+1/0) is shallow: no deeper state of its electron was found, and a hydrogen-like model with a calculated band mass of 0.22 free-electron masses binds it by roughly 0.068 eV. No negative state was found to be stable in the gap.", "Counting from the valence-band top, the study from r²SCAN+rVV10's energies, in the same gap, has (+1/0) shallow, about 0.068 eV from the conduction-band bottom by a hydrogen-like model.", "At a charge of +1, it has 4 Se at 2.52 Å and 1 Mg at 3.06 Å.", "In HSE06 some of the charge is in a band at a charge of 0, so that state is left out.", "These further numbers aren't settled. A state at a charge of 0 isn't counted, since some of the charge is in a band. If it is counted, then by HSE06's own states, at +1 and 0, (+1/0) lies 0.44 eV inside the conduction band. The energy of so spread an electron depends on the cell. At its one k-point, the perfect crystal's lowest empty level lies 0.86 eV above the conduction-band bottom, and the electron gains up to 0.09 eV by exchange with itself.", "A shallow level's depth isn't the hybrid's own, since the model takes its mass and permittivity from the study in r²SCAN. HSE06 often makes so wide a gap too narrow, by a few tenths of an eV or, in the widest, by over 2 eV, so levels may lie further from one edge or both than is given, and one just inside the true gap may be missed.", "The remaining notes are on the crystal's structure and ground state.", "The crystal lies 24 meV per atom above another structure of this formula, a measured one (COD 9008673) in space group Fm-3m."], "on_the_method": {"known_error": "This sort of defect wasn't checked systematically, but donors' levels deeper than 0.1 eV were 0.3 eV from measured ones on average, and anion vacancies' 0.5 eV."}}, "run_times": {"this_property": ["Our DFT code, r²SCAN single point, 2 runs (2 atoms): 3 s (9×9×9 k-mesh) and 4 s (6×6×6 k-mesh) on 4 vCPUs (AMD EPYC).", "Our DFT code, r²SCAN single point with band energies, 2 runs (2 atoms, 6×6×6 k-mesh): 3 s (bands at 45 k-points) and 5 s (bands at 2 k-points) on 4 vCPUs (AMD EPYC).", "Our DFT code, HSE06 single point with band energies (2 atoms, 5×5×5 k-mesh, bands at 2 k-points): 7 s on 16 vCPUs (AMD EPYC).", "Our DFT code, r²SCAN single point with band energies (2 atoms, 7×7×7 k-mesh, bands at 4 k-points): 3 s on 4 vCPUs (Intel Xeon 6975P-C).", "Our DFT code, r²SCAN DFPT Γ-point phonons, permittivity and Born charges with their ground state (2 atoms, 6×6×6 k-mesh, further k-points of its own for the field's response): 8 s on 4 vCPUs (Intel Xeon Platinum 8488C).", "pydefect, finite-size charge corrections, 9 runs: 2 to 4 s each on 4 vCPUs, summing to 22 s.", "Its runs, timed or not, include those on the perfect crystal, and the semilocal search for the defect's structures."]}}